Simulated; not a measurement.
{"formula": "NbRu3", "space_group": "I4/mmm", "property": "optical response and colour of a metal", "method": {"name": "r²SCAN", "program": "dft", "known_error": "In our tests on 21 metals, its reflectance near 633 nm missed the measured one by 4 percentage points in the median, but by 19 to 28 in copper, TiN and AuAl₂, and in an earlier test by 38 in VN."}, "notes": ["The spectrum is that of independent particles, without local fields or spin–orbit coupling. The free electrons' damping isn't calculated, but taken as 0.1 eV. The transitions between bands are smeared by 0.1 eV, and their lifetimes, which would smooth peaks and dips, are left out.", "A reflectance is a flat surface's at normal incidence, and the colour is that of its mirror reflection in daylight. They and ε are means over polarisations. The film is free-standing and has that mean ε, and the sunlight is AM1.5G. The sphere is far smaller than the wavelength, and a value for a range is a mean over photon energy. The dip is the lowest clear local minimum from 390 to 750 nm, and its place is only rough.", "The lowest plasmon is taken as the first energy at which ε₁ rises through zero with an ε₂ under 2, or under 5 if that zero is sharp. The strongest peak of energy loss can lie far higher. Over 8 eV ε₁ often grazes zero, so the plasmon can be many eV wide, and another zero could have counted. Its energy hasn't been tested against measurement."], "caution": "The crystal's structure or ground state is in some doubt; see the notes after the results.", "values": {"unscreened_plasma_energy_of_free_electrons_eV": 7.19, "least_unscreened_plasma_energy_over_polarisations_eV": 7.12, "polarisation_of_plasmon_and_onset": "none, as they are those of the mean ε", "lowest_plasmon_eV": 10.3, "interband_onset_eV": null, "reflectance_percent": {"450 nm": 65, "550 nm": 68, "633 nm": 69, "650 nm": 70}, "permittivity_at_633_nm": {"ε1": -11, "ε2": 35}, "dip_in_reflectance": {"wavelength_nm": 400, "reflectance_percent": 61}, "interband_ε2": {"0.5 eV": 135, "0.75 eV": 94, "1 eV": 65, "1.25 eV": 47, "1.5 eV": 44, "2 eV": 34, "3 eV": 24, "5 eV": 9.6}, "plasmonic_quality_−ε1/ε2_at_633_nm": 0.32, "colour_CIELAB": {"L*": 86, "a*": -1, "b*": 2, "C*": 3}, "sunlight_absorbed_by_an_opaque_piece_percent": 27, "daylight_through_a_10_nm_film_percent": 11, "width_of_hyperbolic_range_eV": 0.0, "absorption_of_a_small_sphere_in_water_um2_per_um3": {"400 to 700 nm": 8.4, "700 to 1350 nm": 2.6}, "mean_interband_ε2_from_800_to_2500_nm": 71}, "structure": {"cell": {"a": 3.859, "c": 7.821}, "sites": [["Nb", "2a", 0, 0, 0], ["Ru", "2b", 0, 0, 0.5], ["Ru", "4d", 0, 0.5, 0.25]], "relaxed_in": "r²SCAN", "starting_structure": "a calculated one from the Alexandria database"}, "ground_state": {"method": "r²SCAN", "program": "dft", "energy_above_hull_meV_per_atom": 107, "magnetic_order": "none"}, "notes_on_the_results": {"notes": ["The free electrons' plasma energy is 7.19 eV (7.1 across c and 7.3 along c). With the transitions between bands, the lowest plasmon lies at 10.30 eV, where the mean ε₁ rises through zero and ε₂, with the free electrons' part, is 1.2.", "The mean ε₂ of the transitions between bands is already over 1 at 0.3 eV, the lowest energy that is looked at, so no onset is given. A clear window, in which it stays under 1 just above the plasmon, is looked for only where the plasmon lies under 5 eV.", "At 633 nm, depending on the polarisation, it reflects 66% across c and 75% along c, a contrast of 9 points.", "The absorption of a small sphere of it in water has no strong, clear peak between 0.5 and 5 eV, but rises to 40 μm² per μm³ by 5 eV. The sphere's plasmon needs ε₁ near −3.5 and a small ε₂.", "The remaining notes are on the crystal's structure and ground state.", "Another structure of this formula, one from our own calculations in space group C2/m, lies 101 meV per atom below the crystal."]}, "run_times": {"this_property": ["r²SCAN single point with independent-particle optics (4 atoms, 1,024 k-points, 71 bands, k·p interpolation between the k-points): 66 s on 4 vCPUs (Intel Xeon)."]}}